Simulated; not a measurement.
{"formula": "La2NTe", "space_group": "Cccm", "property": "magnetic ground state among collinear orders", "method": {"name": "r²SCAN+rVV10", "program": "dft", "known_error": "On insulators without a U in our tests, it told rightly whether a magnet has a net moment or is an antiferromagnet in 124 of 135, missed measured ordered moments by 0.4 μB on average, and gave an order to 9 of 22 that really have none. Its competing phases and elements may have used any of our builds. Put on one zero, their energies agreed within 0.13 meV per atom in nine of ten, but about one magnetic run in fifty ended in another state."}, "notes": ["The moments are spins alone, and a site's is that within a sphere whose radius is about 0.4 of its atom's shortest bond.", "The values leave out spin–orbit coupling."], "caution": "Some of these results are doubtful; see the notes after them.", "structure": {"cell": {"a": 5.759, "b": 13.23, "c": 5.953}, "sites": [["La", "8l", 0.2154, 0.9022, 0], ["N", "4a", 0, 0, 0.25], ["Te", "4e", 0.25, 0.25, 0]], "relaxed_in": "r²SCAN+rVV10", "starting_structure": "a calculated one from the Alexandria database"}, "values": {"magnetic_order": "antiferromagnetic", "kind_of_order_is_decided_in_this_method": true, "net_moment_μB_per_formula_unit": 0.0, "site_moments_μB": {"La": [0.06, -0.06]}, "list_of_orders": [{"order": "the ground state's order", "energy_meV_per_magnetic_atom": -7.7}, {"order": "parallel spins", "energy_meV_per_magnetic_atom": 0}, {"order": "no moments", "energy_meV_per_magnetic_atom": 108}]}, "ground_state": {"method": "r²SCAN+rVV10", "program": "dft", "energy_above_hull_meV_per_atom": 24}, "notes_on_the_results": {"notes": ["By their coarse meshes of k-points, the list's energies can be several meV off.", "The crystal lies 24 meV per atom above another structure of this formula, one built by analogy with a form of La₂BiN, in space group P4/nmm.", "Spins are parallel out to 3.94 Å, and opposed in all of the La–La pairs at 4.05 Å and in none at 4.18 Å. The spins form (010) layers 2.6 to 4.0 Å apart, two up and two down. The pairs that Te bridges at over 140° are La–Te–La at 6.71 to 7.36 Å (180°), all opposed.", "This is the lowest state found from seven collinear starts. The list's distances and energies, per La, are from rougher runs with fewer k-points, on the structure relaxed from parallel spins. With the full k-points, and relaxed only where that promised a gain, this state lies 7.7 meV per La below parallel spins. Relaxing this order promised next to no gain, so its structure is the one to which the parallel start relaxed. Most of the moment lies outside the spheres of the atoms that count as magnetic, so these energies aren't couplings between those atoms' spins. In the list, the states at 0 and +108 are metals.", "In r²SCAN+rVV10, a gap as narrow as this crystal's is often half the real one, or less."]}}